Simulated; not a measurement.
{"formula": "Ac3PdO6", "space_group": "P-1", "property": "electric field gradients and quadrupole couplings", "method": {"name": "r²SCAN", "program": "dft", "known_error": "In our tests on 74 crystals, none a known magnet or with a U, 83 quadrupole couplings lay typically 10% from the measured ones, but small ones can be far off, and in four salts with nearly degenerate d orbitals Fe's Mössbauer splittings were mostly 1.6 to 3 times too large."}, "notes": ["The gradients are for atoms at rest. Vzz is the tensor's principal value of largest size. A coupling is the size of eQVzz/h, for the isotope's tabulated quadrupole moment Q (Stone, IAEA, INDC(NDS)-0833, 2021). A site's number counts its element's sites in the structure's order.", "We haven't compared a gradient at Ac1 and Ac2 with measurement, so the known error doesn't cover it.", "The gradients are those of the magnetic state, whose order, uneven filling of the orbitals or slight distortion can give a site a gradient or an asymmetry that the structure's symmetry forbids. Where it makes a site's atoms differ, the largest is given. An NQR line leaves out the hyperfine field of that order, which would split it.", "The values leave out spin–orbit coupling.", "The remaining notes are on the crystal's structure and ground state.", "r²SCAN can choose the wrong magnetic order, or give one to a crystal that really has none."], "caution": "Some of these results are doubtful; see the notes after them.", "values": {"sites": {"Pd": {"Vzz_1e21_V_per_m2": null}, "Ac1": {"Vzz_1e21_V_per_m2": -32.4, "asymmetry": 0.4}, "Ac2": {"Vzz_1e21_V_per_m2": 19.8, "asymmetry": 0.5}, "O1": {"Vzz_1e21_V_per_m2": 9.1, "asymmetry": 0.3, "Vzz_axis": "towards a neighbouring Pd", "isotope": "17O", "quadrupole_coupling_size_MHz": 5.63, "highest_NQR_line_MHz": 1.66}, "O2": {"Vzz_1e21_V_per_m2": -6.7, "asymmetry": 0.96, "Vzz_axis": "at 89° to its shortest bond (to Pd)", "isotope": "17O", "quadrupole_coupling_size_MHz": 4.15, "highest_NQR_line_MHz": 1.1}, "O3": {"Vzz_1e21_V_per_m2": 1.35, "asymmetry": 0.47, "Vzz_axis": "along a", "isotope": "17O", "quadrupole_coupling_size_MHz": 0.833, "highest_NQR_line_MHz": 0.24}}}, "structure": {"cell": {"a": 4.166, "b": 5.843, "c": 7.124, "alpha": 89.68, "beta": 76.06, "gamma": 89.78}, "sites": [["Pd", "1a", 0, 0, 0], ["Ac", "1b", 0, 0, 0.5], ["Ac", "2i", 0.3838, 0.4914, 0.7797], ["O", "2i", 0.1328, 0.7538, 0.167], ["O", "2i", 0.1325, 0.2425, 0.1552], ["O", "2i", 0.5001, 0.2544, 0.4969]], "relaxed_in": "r²SCAN", "starting_structure": "a guess, made by putting other elements into another crystal's structure, and relaxing or resizing it with learned potentials"}, "ground_state": {"method": "r²SCAN", "program": "dft", "energy_above_hull_meV_per_atom": 27, "magnetic_order": "antiferromagnetic", "kind_of_order_is_decided_in_this_method": false}, "notes_on_the_results": {"notes": ["In 10²¹ V/m², Vzz comes out as −18.2 (asymmetry 0.14) at Pd. That isn't given as a value, since it's what is left of large parts that cancel, on which our codes have disagreed.", "By Löwdin's projections, O1's p orbital along the axis of Vzz holds 1.49 electrons, and the two across it 1.69 each on average; O2's p orbital along the axis of Vzz holds 1.72 electrons, and the two across it 1.56 each on average; O3's p orbital along the axis of Vzz holds 1.60 electrons, and the two across it 1.62 each on average. These counts move charge from anions to cations, so they compare only between sites with like neighbours, and to about 0.03 electron. In our tests an imbalance of under 0.2 electron followed the gradient poorly.", "Where the asymmetry is near 1, Vzz's sign and axis say little.", "The remaining notes are on the crystal's structure and ground state.", "The magnetic order is undecided, since the lowest states are too close to rank with confidence.", "Without a U, the gap in r²SCAN of a compound with moments on an open d shell can be several times too narrow."]}, "run_times": {"this_property": ["r²SCAN single point with electric field gradients (20 atoms, 288 k-points, spin-polarised): 3.8 min on 16 vCPUs (Intel Xeon).", "r²SCAN single point (20 atoms, 288 k-points, spin-polarised): 3.1 min on 16 vCPUs (Intel Xeon).", "Together these used 1.8 vCPU-hours."]}}